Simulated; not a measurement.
{"formula": "NiFe3Sb2(PO4)6", "space_group": "R3", "property": "relaxed structure and formation energy", "method": {"name": "r²SCAN+U (U = 2.4 eV on Ni and 2.5 eV on Fe)", "program": "dft", "known_error": "On oxides and halides with a U in our tests, it missed measured formation enthalpies by 0.03 eV per atom and volumes by 1% on average. Its competing phases and elements may have used any of our builds. Put on one zero, their energies agreed within 0.13 meV per atom in nine of ten, but about one magnetic run in fifty ended in another state."}, "notes": ["A learned potential took the relaxation's first steps, and DFT finished it. No distortion of lower symmetry was looked for, except any that an order of spins or orbitals brings, so the crystal may be unstable against one.", "The values with spin–orbit coupling rest on a further run, with no atom moved and the spins started along c. All the others leave it out.", "The hull is built from a list of measured and predicted phases of these elements, in the same method. Most of those were relaxed by a learned potential and then loosely by DFT, which in a few left the potential's cell as it was.", "The energies of the metals with a U, and of O₂, F₂ and Cl₂, each have a shift that is fitted to measured formation enthalpies.", "A label such as Fe1 counts that element's sites, in the structure's order.", "The formation energy is relative to Ni's fitted energy, Fe's fitted energy, rhombohedral Sb, black P (measured enthalpies usually start from red P or else from white P, which lies higher) and O₂'s fitted energy.", "Its gap is called direct or indirect in the zone of the magnetic cell, which is twice as large as the crystal's primitive cell and folds its bands.", "In our tests on oxides, the gap in r²SCAN with a U missed measured ones by 0.5 eV on average, and was about as often too wide as too narrow.", "r²SCAN+U can choose the wrong magnetic order, or give one to a crystal that really has none."], "values": {"formation_energy_eV_per_atom": -2.064, "energy_above_hull_meV_per_atom": 87, "band_gap_eV": 0.51, "gap_is_direct": false, "least_direct_gap_eV": 0.54, "density_g_per_cm3": 3.77, "volume_Å3_per_atom": 12.73, "magnetic_order": "antiferromagnetic", "kind_of_order_is_decided_in_this_method": true, "net_moment_μB_per_formula_unit": 0.0, "formation_energy_with_spin_orbit_eV_per_atom": -2.061, "band_gap_with_spin_orbit_eV": 0.51, "dimensions_of_bonding": 3, "is_polar": true, "nearest_neighbours_Å": {"P–O": 1.49, "Fe–O": 1.88, "Ni–O": 1.97, "Sb–O": 2.14}, "neighbours": {"Ni": "6 O (3 at 1.97 and 3 at 2.15 Å) [NiO₆ octahedron, angles 74 to 101°]", "Fe1 and Fe2": "6 O at 1.88 to 2.11 Å [FeO₆ octahedron, uneven bonds, angles 76 to 103°]", "Fe3": "6 O (3 at 1.93 and 3 at 2.13 Å) [FeO₆ octahedron, uneven bonds, angles 74 to 99°]", "Sb1": "6 O (3 at 2.19 and 3 at 2.44 Å)", "Sb2": "6 O (3 at 2.14 and 3 at 2.29 Å)", "P1 and P2": "4 O at 1.49 to 1.58 Å", "O1, O2 and O6": "1 P at 1.51 to 1.52 Å and 1 Fe at 1.88 to 1.93 Å (P–O–Fe 149 to 151°)", "O3": "1 P at 1.49 Å and 1 Ni at 1.97 Å (P–O–Ni 147°)", "O4, O5 and O7": "1 P at 1.53 to 1.58 Å, 1 Fe at 2.08 to 2.13 Å and 1 Sb at 2.19 to 2.44 Å", "O8": "1 P at 1.58 Å, 1 Sb at 2.14 Å and 1 Ni at 2.15 Å"}, "shortest_distances_of_other_pairs_Å": {"Fe–Sb": 3.07, "Ni–Sb": 3.09}, "lowest_mixture_of_other_formulas": [{"formula": "Fe7(PO4)6", "space_group": "P-1", "share_of_atoms": 0.395, "formation_energy_eV_per_atom": -2.199, "structure_is_from": "the Materials Project"}, {"formula": "FeSb3(PO4)6", "space_group": "R3", "share_of_atoms": 0.291, "formation_energy_eV_per_atom": -2.158, "structure_is_from": "Alexandria"}, {"formula": "SbPO4", "space_group": "P2_1/m", "share_of_atoms": 0.154, "formation_energy_eV_per_atom": -2.124, "structure_is_from": "the Materials Project"}, {"formula": "Ni2P2O7", "space_group": "P2_1/c", "share_of_atoms": 0.141, "formation_energy_eV_per_atom": -2.1, "structure_is_from": "the Materials Project"}, {"formula": "NiSb2O6", "space_group": "P4_2/mnm", "share_of_atoms": 0.019, "formation_energy_eV_per_atom": -1.619, "structure_is_from": "the Materials Project"}], "energy_above_that_mixture_meV_per_atom": 87}, "structure": {"cell": {"a": 8.621, "c": 21.364}, "sites": [["Ni", "3a", 0, 0, -0.0001], ["Fe", "3a", 0, 0, 0.2042], ["Fe", "3a", 0, 0, 0.5027], ["Fe", "3a", 0, 0, 0.7023], ["Sb", "3a", 0, 0, 0.3588], ["Sb", "3a", 0, 0, 0.8552], ["P", "9b", -0.0005, 0.2917, 0.1019], ["P", "9b", 0.0394, 0.666, 0.2664], ["O", "9b", -0.0019, 0.8019, 0.5408], ["O", "9b", 0.0039, 0.8042, 0.6595], ["O", "9b", 0.0051, 0.207, 0.0416], ["O", "9b", 0.0227, 0.1829, 0.7737], ["O", "9b", 0.0082, 0.8262, 0.2701], ["O", "9b", 0.1351, 0.4705, 0.828], ["O", "9b", 0.1617, 0.4898, 0.1003], ["O", "9b", 0.1758, 0.6931, 0.5941]], "relaxed_in": "r²SCAN+U (U = 2.4 eV on Ni and 2.5 eV on Fe)", "before_relaxation": {"source": "a calculated one from the Materials Project", "space_group": "R3", "cell": {"a": 8.707, "c": 21.644}, "sites": [["Ni", "3a", 0, 0, 0], ["Fe", "3a", 0, 0, 0.202], ["Fe", "3a", 0, 0, 0.5002], ["Fe", "3a", 0, 0, 0.7034], ["Sb", "3a", 0, 0, 0.3534], ["Sb", "3a", 0, 0, 0.856], ["P", "9b", 0.0006, 0.2917, 0.1012], ["P", "9b", 0.0429, 0.6682, 0.2671], ["O", "9b", 0.0002, 0.805, 0.5418], ["O", "9b", 0.0009, 0.8037, 0.66], ["O", "9b", 0.0027, 0.2035, 0.0416], ["O", "9b", 0.0188, 0.1827, 0.7723], ["O", "9b", 0.019, 0.8344, 0.2704], ["O", "9b", 0.1377, 0.469, 0.8273], ["O", "9b", 0.1675, 0.4852, 0.0997], ["O", "9b", 0.1687, 0.6857, 0.5957]]}}, "notes_on_the_results": {"notes": ["Through its 6 O, Ni shares a face with 1 Sb, and corners with 6 P. Through its 6 O, each Fe shares a face with 1 Sb, and corners with 6 P. Through its 6 O, Sb1 shares faces with 2 Fe, and corners with 6 P. Through its 6 O, Sb2 shares faces with 1 Ni and 1 Fe, and corners with 6 P. Through its 4 O, each P shares corners with 1 Ni, 3 Fe and 2 Sb.", "No other structure of this formula was found to lie lower.", "Occupations of the d shells' natural orbitals, out of 1 for each spin, with U = 2.5 eV on Fe and 2.4 eV on Ni: Ni, majority 1.00 × 3, 0.99 × 2 and minority 1.00 × 2, 0.99, 0.11 × 2; Fe1, majority 1.00, 0.99 × 4 and minority 0.21 × 2, 0.10 × 2, 0.08; Fe2, majority 1.00, 0.99 × 4 and minority 0.21 × 2, 0.11 × 2, 0.08; Fe3, majority 1.00, 0.99 × 4 and minority 0.21 × 2, 0.11 × 2, 0.08."]}, "run_times": {"relaxation_and_ground_state": ["The learned potential PET-OMat, first guess at the structure, which DFT may not use (36 atoms): 12 s on 4 vCPUs (AMD EPYC).", "r²SCAN+U single point, 40 runs (spin-polarised): from 17 s (36 atoms, 3×3×3 k-mesh) to 74 s (72 atoms, 32 k-points, light settings) on 16 vCPUs (AMD EPYC), summing to 27 min.", "r²SCAN+U search for the lowest filling of the orbitals (36 atoms, 9 k-points, spin-polarised, light settings): 2.7 min on 4 vCPUs (AMD EPYC).", "r²SCAN+U relaxation, 2 runs (spin-polarised): 82 s (72 atoms, 25 k-points, 8 steps) and 2.3 min (36 atoms, 98 k-points, 12 steps) on 16 vCPUs (AMD EPYC).", "r²SCAN+U single point (36 atoms, 50 k-points, light settings): 29 s on 16 vCPUs (AMD EPYC).", "r²SCAN+U single point with band energies, 3 runs (72 atoms, spin-polarised): from 36 s (16 k-points, bands at 8 k-points) to 3.1 min (49 k-points, bands at 51 k-points) on 16 vCPUs (AMD EPYC), summing to 5.6 min.", "r²SCAN+U+SOC single point with band energies (72 atoms, 16 k-points, bands at 8 k-points): 1.8 min on 16 vCPUs (AMD EPYC).", "Together these used 10 vCPU-hours."]}}